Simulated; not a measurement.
{"formula": "W18O49", "space_group": "P2/m", "property": "relaxed structure and ground state", "method": {"name": "PBE+D3", "program": "dft", "in_general": "The crystal is relaxed with density functional theory in a plane-wave PAW code, using PBE+D3, with spin. That is PBE, a GGA functional, with the D3(BJ) correction for dispersion forces. DFT starts from a learned potential's guess (PET-MAD or PET-OMat) where that lies near the starting structure, and from the starting structure too where the guess goes far. A few collinear magnetic orders are tried wherever a moment survives, and the relaxation keeps the starting symmetry unless such an order lowers it. All this is at 0 K, for perfectly ordered crystals, without zero-point energy, spin–orbit coupling or a Hubbard U.", "caveats": ["This is the oxide that is also written WO₂.₇₂."]}, "structure": {"cell": {"a": 14.118, "b": 3.802, "c": 17.798, "beta": 110.61}, "sites": [["W", "2m", 0.0243, 0, 0.7762], ["W", "2m", 0.0708, 0, 0.5726], ["W", "2m", 0.1246, 0, 0.0863], ["W", "2m", 0.2003, 0, 0.4135], ["W", "2m", 0.246, 0, 0.7556], ["W", "2m", 0.2847, 0, 0.9527], ["W", "2m", 0.3527, 0, 0.2787], ["W", "2m", 0.3682, 0, 0.6271], ["W", "2m", 0.4943, 0, 0.8581], ["O", "1a", 0, 0, 0], ["O", "2m", 0.0355, 0, 0.1492], ["O", "2m", 0.0836, 0, 0.4628], ["O", "2m", 0.0915, 0, 0.3123], ["O", "2m", 0.0973, 0, 0.6936], ["O", "2m", 0.1754, 0, 0.8409], ["O", "2m", 0.2062, 0, 0.0155], ["O", "2m", 0.2343, 0, 0.1874], ["O", "2m", 0.2248, 0, 0.6358], ["O", "2m", 0.2905, 0, 0.3577], ["O", "2m", 0.3044, 0, 0.5173], ["O", "2m", 0.3548, 0, 0.8684], ["O", "2m", 0.3826, 0, 0.7447], ["O", "2m", 0.4182, 0, 0.1943], ["O", "2m", 0.4125, 0, 0.0352], ["O", "2m", 0.4952, 0, 0.3532], ["O", "2n", 0.0325, 0.5, 0.7774], ["O", "2n", 0.0732, 0.5, 0.5756], ["O", "2n", 0.1276, 0.5, 0.0863], ["O", "2n", 0.1964, 0.5, 0.4165], ["O", "2n", 0.246, 0.5, 0.7567], ["O", "2n", 0.2845, 0.5, 0.9486], ["O", "2n", 0.357, 0.5, 0.2806], ["O", "2n", 0.3654, 0.5, 0.6297], ["O", "2n", 0.4874, 0.5, 0.8606]], "relaxed_in": "PBE+D3", "starting_structure": "a calculated one from the Materials Project", "before_relaxation": {"space_group": "P2/m", "cell": {"a": 14.199, "b": 3.859, "c": 18.287, "beta": 109.71}, "sites": [["W", "2m", 0.0254, 0, 0.7766], ["W", "2m", 0.083, 0, 0.5834], ["W", "2m", 0.1252, 0, 0.0849], ["W", "2m", 0.1921, 0, 0.4176], ["W", "2m", 0.2537, 0, 0.7605], ["W", "2m", 0.2865, 0, 0.9506], ["W", "2m", 0.3449, 0, 0.2797], ["W", "2m", 0.3725, 0, 0.6277], ["W", "2m", 0.4998, 0, 0.8568], ["O", "1a", 0, 0, 0], ["O", "2m", 0.0289, 0, 0.146], ["O", "2m", 0.0738, 0, 0.4687], ["O", "2m", 0.0862, 0, 0.312], ["O", "2m", 0.105, 0, 0.6998], ["O", "2m", 0.1756, 0, 0.8413], ["O", "2m", 0.2067, 0, 0.0231], ["O", "2m", 0.2267, 0, 0.1898], ["O", "2m", 0.2336, 0, 0.6398], ["O", "2m", 0.2896, 0, 0.3589], ["O", "2m", 0.3081, 0, 0.5215], ["O", "2m", 0.3619, 0, 0.8711], ["O", "2m", 0.3891, 0, 0.7455], ["O", "2m", 0.4115, 0, 0.1961], ["O", "2m", 0.4145, 0, 0.0414], ["O", "2m", 0.4882, 0, 0.3512], ["O", "2n", 0.0338, 0.5, 0.7772], ["O", "2n", 0.0812, 0.5, 0.5835], ["O", "2n", 0.1251, 0.5, 0.0878], ["O", "2n", 0.1899, 0.5, 0.4208], ["O", "2n", 0.2527, 0.5, 0.7606], ["O", "2n", 0.2853, 0.5, 0.9495], ["O", "2n", 0.3498, 0.5, 0.2793], ["O", "2n", 0.3721, 0.5, 0.6322], ["O", "2n", 0.4906, 0.5, 0.8563]]}}, "values": {"volume_Å3_per_atom": 13.35, "density_g_per_cm3": 7.6, "formation_energy_eV_per_atom": -2.13, "band_gap_eV": 0.0, "magnetic_order": "none"}, "measured": ["Measured at an unlisted temperature: a = 14.028 Å, b = 3.783 Å, c = 17.704 Å and β = 110.59° (Lamire et al., Revue de Chimie Minerale 24, 369, 1987; COD 1001678). The relaxed volume is 1.7% larger. In the measured cell, the relaxed fractional coordinates put every atom within 0.05 Å of its measured place."], "notes_on_the_results": {"notes": ["Relaxed W₁₈O₄₉: space group P2/m, 67 atoms in the primitive cell, 13.35 Å³ per atom, 7.60 g/cm³", "Neighbours: W1, W3, W4, W6, W7, W8 and W9 have 6 O at 1.79 to 2.12 Å [WO₆ octahedron, uneven bonds, angles 70 to 107°]. W2 has 6 O at 1.90 to 2.07 Å and 1 W at 2.65 Å [WO₆ octahedron, angles 70 to 99°]. W5 has 7 O at 1.90 to 2.09 Å [WO₇ pentagonal bipyramid]. O1, O2, O4, O7, O8, O10, O11, O15, O17, O18, O19, O20, O21, O22, O23, O24 and O25 have 2 W at 1.81 to 1.98 Å (157 to 180° apart). O3, O5, O6, O9 and O12 have 3 W at 2.00 to 2.12 Å. O13 has 3 W (1 at 2.00, 1 at 2.03 and 1 at 2.08 Å). O14 has 2 W at 1.79 and 2.02 Å (165° apart). O16 has 2 W at 1.83 and 1.98 Å (151° apart).", "DFT ends in this structure both from the starting structure and from a learned potential's guess.", "Formation energy: −2.130 eV per atom, from bcc W (space group Im-3m) and O₂ molecules.", "Magnetism: no moments. No lower state came from starting with parallel or opposed spins.", "Band gap (PBE+D3): none, so it is a metal. Its Fermi level lies about 1.0 eV above a gap of about 0.8 eV, with 10 electrons between them for every 67 atoms. The density of states at the Fermi level, averaged over about 0.1 eV, is 0.19 per eV per atom."]}, "run_times": {"this_calculation": ["The learned potential PET-MAD, first guess at the structure, which DFT may not use (67 atoms): 29 s on 4 vCPUs (Intel Xeon).", "PBE+D3 single point, 26 runs: from 10 s (67 atoms, 24 k-points, light settings) to 65 s (67 atoms, 12 k-points, spin-polarised) on 16 vCPUs, summing to 16 min.", "PBE+D3 relaxation, 2 runs (67 atoms): 35 s (21 k-points, 8 steps) and 47 s (54 k-points, 7 steps) on 16 vCPUs (AMD EPYC).", "PBE+D3 single point with band energies (67 atoms, 60 k-points, bands at 94 k-points): 5.5 min on 16 vCPUs (Intel Xeon).", "s-dftd3, D3 dispersion energies at several volumes (67 atoms): 1 s on 4 vCPUs (Intel Xeon).", "Together these used 6.1 vCPU-hours."]}}